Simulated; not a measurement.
{"formula": "CaRh3", "space_group": "C2/m", "property": "optical response and colour of a metal", "method": {"name": "r²SCAN", "program": "dft", "known_error": "In our tests on 21 metals, its reflectance near 633 nm missed the measured one by 4 percentage points in the median, but by 19 to 28 in copper, TiN and AuAl₂, and in an earlier test by 38 in VN."}, "notes": ["The spectrum is that of independent particles, without local fields or spin–orbit coupling. The free electrons' damping isn't calculated, but taken as 0.1 eV. The transitions between bands are smeared by 0.1 eV, and their lifetimes, which would smooth peaks and dips, are left out.", "A reflectance is a flat surface's at normal incidence, and the colour is that of its mirror reflection in daylight. They and ε are means over polarisations. The film is free-standing and has that mean ε, and the sunlight is AM1.5G. The sphere is far smaller than the wavelength, and a value for a range is a mean over photon energy.", "The lowest plasmon is taken as the first energy at which ε₁ rises through zero with an ε₂ under 2, or under 5 if that zero is sharp. The strongest peak of energy loss can lie far higher. Over 8 eV ε₁ often grazes zero, so the plasmon can be many eV wide, and another zero could have counted. Its energy hasn't been tested against measurement."], "structure": {"cell": {"a": 9.082, "b": 5.273, "c": 9.164, "beta": 109.79}, "sites": [["Ca", "2a", 0, 0, 0], ["Ca", "4i", 0.14, 0, 0.419], ["Rh", "2d", 0, 0.5, 0.5], ["Rh", "4i", 0.3429, 0, 0.9986], ["Rh", "4i", 0.4148, 0, 0.7486], ["Rh", "8j", 0.1681, 0.2521, 0.7593]], "relaxed_in": "r²SCAN", "starting_structure": "a calculated one from the Alexandria database"}, "values": {"unscreened_plasma_energy_of_free_electrons_eV": 3.18, "least_unscreened_plasma_energy_over_polarisations_eV": 2.16, "polarisation_of_plasmon_and_onset": "in the direction in which the crystal conducts best", "lowest_plasmon_eV": 9.85, "interband_onset_eV": null, "reflectance_percent": {"450 nm": 63, "550 nm": 67, "633 nm": 69, "650 nm": 69}, "permittivity_at_633_nm": {"ε1": -14, "ε2": 26}, "interband_ε2": {"0.5 eV": 147, "0.75 eV": 74, "1 eV": 54, "1.25 eV": 46, "1.5 eV": 37, "2 eV": 25, "3 eV": 12, "5 eV": 5.7}, "plasmonic_quality_−ε1/ε2_at_633_nm": 0.55, "colour_CIELAB": {"L*": 86, "a*": -1, "b*": 4, "C*": 4}, "sunlight_absorbed_by_an_opaque_piece_percent": 30, "daylight_through_a_10_nm_film_percent": 18, "width_of_hyperbolic_range_eV": 0.0, "absorption_of_a_small_sphere_in_water_um2_per_um3": {"400 to 700 nm": 14, "700 to 1350 nm": 3.3}, "mean_interband_ε2_from_800_to_2500_nm": 64}, "ground_state": {"method": "r²SCAN", "program": "dft", "energy_above_hull_meV_per_atom": 51, "magnetic_order": "none"}, "notes_on_the_results": {"notes": ["The free electrons' plasma energy is 3.18 eV (3.6 at 3° from a, 3.5 along b and 2.2 nearly perpendicular to the ab plane). The plasmon is given for light polarised in the direction in which the crystal conducts best. With the transitions between bands, the lowest plasmon lies at 9.85 eV, where that polarisation's ε₁ rises through zero and ε₂, with the free electrons' part, is 0.88.", "For light polarised in the direction in which the crystal conducts best, the ε₂ of the transitions between bands is already over 1 at 0.3 eV, the lowest energy that is looked at, so no onset is given. A clear window, in which it stays under 1 just above the plasmon, is looked for only where the plasmon lies under 5 eV.", "At 633 nm, depending on the polarisation, the reflectance runs from 68 to 71%, a contrast of 3 points.", "The absorption of a small sphere of it in water has no strong, clear peak between 0.5 and 5 eV, but rises to 94 μm² per μm³ by 5 eV. The sphere's plasmon needs ε₁ near −3.5 and a small ε₂."]}, "run_times": {"this_property": ["r²SCAN single point with independent-particle optics (12 atoms, 288 k-points, 144-point k-mesh for the optics, 216 bands, k·p interpolation between the k-points): 68 s on 16 vCPUs (AMD EPYC)."]}}